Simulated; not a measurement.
{"formula": "NaCuGaF6", "space_group": "C2/c", "property": "a calculation that gave no result", "of": {"calculation": "magnetocrystalline anisotropy", "settings": {"functional": "r2SCAN", "self-consistent": false}}, "method": {"name": "magnetocrystalline anisotropy, for the crystal as relaxed in r²SCAN+U (U = 3 eV on Cu)", "program": "dft"}, "notes": ["The remaining notes are on the crystal's structure and ground state.", "In our tests on five chlorides and bromides, the gap in r²SCAN with a U was up to 1.5 eV too narrow. We have tested no fluoride, whose gap may be several eV too narrow.", "r²SCAN+U can choose the wrong magnetic order, or give one to a crystal that really has none.", "With a U, an order of the d orbitals can distort a crystal far more than it really does."], "caution": "The crystal's structure or ground state is in some doubt; see the notes after the results.", "structure": {"cell": {"a": 5.086, "b": 9.133, "c": 9.652, "beta": 91.06}, "sites": [["Na", "4a", 0, 0, 0], ["Cu", "4e", 0, 0.3322, 0.25], ["Ga", "4e", 0, 0.6634, 0.25], ["F", "8f", 0.1435, 0.4864, 0.6415], ["F", "8f", 0.1781, 0.1841, 0.6469], ["F", "8f", 0.1984, 0.1766, 0.1357]], "relaxed_in": "r²SCAN+U (U = 3 eV on Cu)", "starting_structure": "a calculated one from the Alexandria database"}, "ground_state": {"method": "r²SCAN+U", "program": "dft", "energy_above_hull_meV_per_atom": 10, "magnetic_order": "ferromagnetic", "kind_of_order_is_decided_in_this_method": false}, "notes_on_the_results": {"notes": ["The anisotropy is not settled, since second variation couldn't be solved, and self-consistent runs alone aren't made for an order of so low a symmetry. The finest k-mesh has 48 points, with a smearing of 0.05 eV.", "The remaining notes are on the crystal's structure and ground state.", "The crystal's relaxation began in space group P-31c with 18 atoms in the primitive cell, and didn't keep that symmetry.", "The magnetic order is undecided, since the lowest states are too close to rank with confidence."]}, "run_times": {"this_calculation": ["r²SCAN single point with force-theorem magnetic anisotropy, stopped by an error (18 atoms, 48 k-points, spin-polarised): 56 s on 16 vCPUs (Intel Xeon).", "r²SCAN single point (18 atoms, 48 k-points, spin-polarised): 68 s on 4 vCPUs (Intel Xeon).", "pymatgen, Ewald sums of magnetic dipoles: 1 s on 4 vCPUs (AMD EPYC).", "Together these used 20 vCPU-minutes."]}}